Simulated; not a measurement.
{"formula": "Rb2Zr3OF12", "space_group": "R-3m", "property": "orbital make-up of the electronic states", "method": {"name": "r²SCAN, with Löwdin's projections of the states", "program": "our DFT code", "known_error": "In our tests on 61 crystals, our DFT code and VASP agreed within 0.05 eV on a centre and 1 point on a share nine times in ten, but another choice of orbitals often changes a share by 10 to 60% of itself, and typically moves a centre by 0.1 eV, or by 0.3 for an early metal's d and 0.7 for a metal's p."}, "notes": ["Our DFT code projects the states on free atoms' orbitals, made orthogonal by Löwdin's method, and our own script averages over energy, so counts and shares are approximate.", "A shell's centre is the mean energy of the middle 80% of its filled states, over all its element's atoms, and its marks are the means around their 10% and 90% points. Its count includes its share of the bonds, so a formally empty shell has one too.", "What a shell has below the lowest energy that is counted, as in the 2s bands of N, O and F, is left out, so its count can be short.", "Energies are from the valence-band top, and states are counted down to −12 eV, or −17 for Rb 4p. A shell may have gaps between its marks, so its centre is a mean and needn't be a level. Weight in a distant band can pull a mark far out, and the centre too.", "The shares of the highest filled and the lowest empty state are means over any states that are degenerate with them. Those within 0.3 eV can differ, since a flatter band nearby can outweigh that state.", "The rest of the states lies in shells that aren't named, such as most elements' outer s, or in no orbital, as between the atoms. Most metals' empty p shells aren't projected on, so their neighbours' counts and shares take in part of that weight.", "These states are calculated without spin–orbit coupling, which would split Rb 4p.", "The remaining notes are on the crystal's structure and ground state.", "The gap of a halide in r²SCAN is typically 25 to 35% too narrow, by our tests."], "values": {"filled_shells": {"Rb 4p": {"electrons_per_atom": 6.0, "centre_eV": -6.7, "lower_mark_eV": -6.9, "upper_mark_eV": -5.9}, "Zr 4d": {"electrons_per_atom": 1.5, "centre_eV": -3.12, "lower_mark_eV": -4.0, "upper_mark_eV": -1.2}, "O 2p": {"electrons_per_atom": 4.9, "centre_eV": -0.89, "lower_mark_eV": -3.4, "upper_mark_eV": 0.0}, "F 2p": {"electrons_per_atom": 5.6, "centre_eV": -2.03, "lower_mark_eV": -3.7, "upper_mark_eV": -0.8}}, "shares_within_0.3_eV_of_the_valence_band_top_percent": {"O 2p": 66, "F 2p": 27, "Zr 4d": 5, "the rest": 2}, "shares_within_0.3_eV_of_the_conduction_band_bottom_percent": {"Zr 4d": 88, "F 2p": 10, "the rest": 2}, "shares_of_the_highest_filled_state_percent": {"O 2p": 67, "F 2p": 27, "Zr 4d": 4, "the rest": 2}, "shares_of_the_lowest_empty_state_percent": {"Zr 4d": 92, "F 2p": 6, "the rest": 2}}, "structure": {"cell": {"a": 7.741, "c": 29.829}, "sites": [["Rb", "3a", 0, 0, 0], ["Rb", "3b", 0, 0, 0.5], ["Rb", "6c", 0, 0, 0.1371], ["Zr", "18h", 0.151, 0.849, 0.273], ["O", "6c", 0, 0, 0.2876], ["F", "18f", 0.3513, 0, 0], ["F", "18h", 0.1119, 0.8881, 0.5944], ["F", "18h", 0.1439, 0.8561, 0.2065], ["F", "18h", 0.1636, 0.8364, 0.9257]], "relaxed_in": "r²SCAN", "starting_structure": "a measured one from the Crystallography Open Database"}, "ground_state": {"method": "r²SCAN", "program": "our DFT code", "energy_above_hull_meV_per_atom": 0, "magnetic_order": "none"}, "notes_on_the_results": {"notes": ["The highest energy at which Rb 4p holds most of the states is −6.31 eV, and the next band begins 1.95 eV above that."]}, "run_times": {"this_property": ["Our DFT code, r²SCAN single point with density of states (36 atoms, 4×4×4 k-mesh, 9×9×9 k-mesh for the density of states): 58 s on 16 vCPUs (AMD EPYC)."]}}